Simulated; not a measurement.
{"formula": "Ca2Zn4Ge3Si", "space_group": "P-4m2", "property": "Bader charges", "method": {"name": "r²SCAN, with Bader's analysis of the density", "program": "our DFT code", "known_error": "In our tests on over 100 crystals, our DFT code's and VASP's mean charges of an element differed by 0.01 e in the median, and by about 0.3 e at most, in perchlorates, where our DFT code's match a calculation with all the electrons."}, "notes": ["Sites are numbered by element in the order of the structure's list, and are given only where an element's atoms differ by 0.05 e or more.", "A Bader charge is not an oxidation state: in a salt it's usually smaller, and in an alloy it also counts how the atoms share the space.", "Our own script averages the atoms' charges, and gives any maximum of the density on a bond between two like atoms of a non-metal or metalloid to those atoms.", "Electrons between the atoms, as in an electride, count as an atom's unless the density has a maximum there."], "values": {"mean_charges_e": {"Ca": 1.42, "Zn": 0.06, "Ge": -0.85, "Si": -0.51}, "charges_of_unlike_sites_e": {"Zn1": 0.18, "Zn2": 0.18, "Zn3": -0.06, "Ge1": -0.5, "Ge2": -1.03}, "mean_basin_volumes_Å3": {"Ca": 14.3, "Zn": 16.2, "Ge": 24.2, "Si": 21.8}}, "structure": {"cell": {"a": 4.213, "c": 10.577}, "sites": [["Ca", "2g", 0, 0.5, 0.2503], ["Zn", "1a", 0, 0, 0], ["Zn", "1b", 0.5, 0.5, 0], ["Zn", "2g", 0, 0.5, 0.6335], ["Ge", "1c", 0.5, 0.5, 0.5], ["Ge", "2g", 0, 0.5, 0.8621], ["Si", "1d", 0, 0, 0.5]], "relaxed_in": "r²SCAN", "starting_structure": "a calculated one from the Alexandria database"}, "ground_state": {"method": "r²SCAN", "program": "our DFT code", "energy_above_hull_meV_per_atom": 40, "magnetic_order": "none"}, "run_times": {"this_property": ["Our DFT code, r²SCAN single point with Bader charges (10 atoms, 486 k-points): 41 s on 4 vCPUs (AMD EPYC)."]}}